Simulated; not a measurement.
{"formula": "CaTa4S8", "space_group": "P6_3/mmc", "property": "optical response and colour of a metal", "method": {"name": "r²SCAN", "program": "dft", "known_error": "In our tests on 21 metals, its reflectance near 633 nm missed the measured one by 4 percentage points in the median, but by 19 to 28 in copper, TiN and AuAl₂, and in an earlier test by 38 in VN."}, "notes": ["The spectrum is that of independent particles, without local fields or spin–orbit coupling. The free electrons' damping isn't calculated, but taken as 0.1 eV. The transitions between bands are smeared by 0.1 eV, and their lifetimes, which would smooth peaks and dips, are left out.", "A reflectance is a flat surface's at normal incidence, and the colour is that of its mirror reflection in daylight. They and ε are means over polarisations. The film is free-standing and has that mean ε, and the sunlight is AM1.5G. The sphere is far smaller than the wavelength, and a value for a range is a mean over photon energy."], "caution": "Some of these results are doubtful; see the notes after them.", "structure": {"cell": {"a": 6.694, "c": 14.22}, "sites": [["Ca", "2a", 0, 0, 0], ["Ta", "2b", 0, 0, 0.25], ["Ta", "6h", 0.4928, 0.9856, 0.25], ["S", "4f", "1/3", "2/3", 0.1375], ["S", "12k", 0.1685, 0.337, 0.6421]], "relaxed_in": "r²SCAN", "starting_structure": "a guess, made by putting other elements into another crystal's structure, and relaxing or resizing it with learned potentials"}, "values": {"unscreened_plasma_energy_of_free_electrons_eV": null, "polarisation_of_plasmon_and_onset": "none, as they are those of the mean ε", "lowest_plasmon_eV": null, "interband_onset_eV": null, "reflectance_percent": {"450 nm": 29, "550 nm": 28, "633 nm": 27, "650 nm": 26}, "permittivity_at_633_nm": {"ε1": 9.1, "ε2": 1.7}, "interband_ε2": {"0.5 eV": 14, "0.75 eV": 2.9, "1 eV": 0.33, "1.25 eV": 0.06, "1.5 eV": 0.01, "2 eV": 1.7, "3 eV": 6.6, "5 eV": 8.0}, "colour_CIELAB": {"L*": 59, "a*": 0, "b*": -3, "C*": 3}, "sunlight_absorbed_by_an_opaque_piece_percent": 70, "daylight_through_a_10_nm_film_percent": 63, "width_of_hyperbolic_range_eV": 0.7, "absorption_of_a_small_sphere_in_water_um2_per_um3": {"400 to 700 nm": 4.9, "700 to 1350 nm": 5.2}, "mean_interband_ε2_from_800_to_2500_nm": 2.2}, "ground_state": {"method": "r²SCAN", "program": "dft", "energy_above_hull_meV_per_atom": 0, "magnetic_order": "none"}, "notes_on_the_results": {"notes": ["In this method it is a semimetal, whose few free carriers depend on how the Fermi level is smeared. Their plasma energy comes out about 1.3 eV (1.6 across c and 0.4 along c), which is too rough to count as a value, and the plasmon gets none either.", "Up to 8 eV, the mean ε₂ of the transitions between bands has local peaks of 7.4 at 3.1 eV and 9.8 at 5.5 eV. It is already over 1 at 0.3 eV, the lowest energy that is looked at, so no onset is given. But it falls under 1 higher up. Counting only energies below 5 eV, it stays there longest from 0.89 eV, and that stretch ends at 1.81 eV.", "Between 0.5 and 5 eV, a small sphere of it in water absorbs with its most prominent peak at 0.95 eV, where its cross-section for each volume is 79 μm² per μm³ and ε is −3.3 + 0.77i for the polarisation that absorbs most. The sphere's plasmon needs ε₁ near −3.5 and a small ε₂.", "From 0.35 eV to 1.05 eV the crystal is hyperbolic: ε₁ is negative for one polarisation and positive for another, and in both larger in size than ε₂. The loss matters least at 0.96 eV, where ε is −2.9 + 0.69i across c and 6.6 + 0.63i along c. Its lower end is set by the positive ε₁, and just beyond it ε is 4.1 + 4.2i along c. Its upper end is set by the negative ε₁, and just beyond it ε is −0.22 + 0.30i across c."]}, "run_times": {"this_property": ["r²SCAN single point with independent-particle optics (26 atoms, 147 k-points, 317 bands, k·p interpolation between the k-points): 62 s on 16 vCPUs (AMD EPYC)."]}}